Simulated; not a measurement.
{"formula": "YAgZn11", "space_group": "C2/m", "property": "Bader charges", "method": {"name": "r²SCAN, with Bader's analysis of the density", "program": "our DFT code", "known_error": "In our tests on over 100 crystals, our DFT code's and VASP's mean charges of an element differed by 0.01 e in the median, and by about 0.3 e at most, in perchlorates, where our DFT code's match a calculation with all the electrons."}, "notes": ["Sites are numbered by element in the order of the structure's list, and are given only where an element's atoms differ by 0.05 e or more.", "A Bader charge is not an oxidation state: in a salt it's usually smaller, and in an alloy it also counts how the atoms share the space.", "Our own script averages the atoms' charges, and gives any maximum of the density on a bond between two like atoms of a non-metal or metalloid to those atoms.", "Electrons between the atoms, as in an electride, count as an atom's unless the density has a maximum there."], "values": {"mean_charges_e": {"Y": 1.63, "Ag": -0.58, "Zn": -0.1}, "charges_of_unlike_sites_e": {"Zn1": -0.03, "Zn2": -0.16, "Zn3": -0.14, "Zn4": -0.04}, "mean_basin_volumes_Å3": {"Y": 16.3, "Ag": 18.3, "Zn": 15.2}}, "structure": {"cell": {"a": 5.15, "b": 12.5, "c": 6.753, "beta": 112.22}, "sites": [["Y", "2a", 0, 0, 0], ["Ag", "2c", 0, 0, 0.5], ["Zn", "2d", 0, 0.5, 0.5], ["Zn", "4e", 0.25, 0.25, 0], ["Zn", "8j", 0.1015, 0.3901, 0.2149], ["Zn", "8j", 0.1814, 0.1788, 0.3525]], "relaxed_in": "r²SCAN", "starting_structure": "a calculated one from the Alexandria database"}, "ground_state": {"method": "r²SCAN", "program": "our DFT code", "energy_above_hull_meV_per_atom": 28, "magnetic_order": "none"}, "run_times": {"this_property": ["Our DFT code, r²SCAN single point with Bader charges (13 atoms, 450 k-points): 25 s on 16 vCPUs (AMD EPYC)."]}}